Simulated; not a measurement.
{"formula": "HgUBr3", "space_group": "R-3", "property": "band gap", "method": {"name": "HSE06, without phonons or spin–orbit coupling", "program": "dft", "known_error": "We have no test on such magnets, and in our tests on four magnetic dioxides of actinides HSE06 missed the measured gap by 0.3 eV on average."}, "notes": ["The least direct gap is taken within one spin.", "HSE06's band edges were sought on its k-mesh, at points where the ground state's bands lie at or near their edges, and where its own levels pointed to a narrower gap. So a place that symmetry doesn't fix is usually taken from those bands, and is only rough.", "Spin–orbit coupling, which is left out, splits a partly filled f shell, and may change this gap markedly.", "Coordinates of k are in the reciprocal axes of the conventional cell.", "The remaining notes are on the crystal's structure and ground state.", "A partly filled 5f shell has several states in r²SCAN, and a calculation can end in one that is up to 0.1 eV per atom above the lowest, with another gap and another ranking of the magnetic orders.", "The ground state's moments on uranium are the spins alone, without the orbital moments that spin–orbit coupling brings. The real moments on uranium, and their order, may be quite different, or they may vanish.", "r²SCAN puts the filled 5f levels of uranium too high and the empty ones too low, so the real gap may be much wider than r²SCAN's, as it was by 1.5 to 2 eV in our tests of three dioxides.", "r²SCAN+rVV10 can choose the wrong magnetic order, or give one to a crystal that really has none."], "caution": "The crystal's structure or ground state is in some doubt; see the notes after the results.", "values": {"band_gap_eV": 2.53, "gap_type": "indirect, but nearly direct", "valence_top_at": "zone-boundary point k = (0, 0.5, 1)", "conduction_bottom_at": "near k = (0.4, 0, 1)", "least_direct_gap_eV": 2.56, "least_direct_gap_at": "near k = (0.4, 0, 1)", "band_gap_with_spin_orbit_eV": null}, "structure": {"cell": {"a": 7.502, "c": 22.483}, "sites": [["Hg", "6c", 0, 0, 0.1668], ["U", "6c", 0, 0, 0.3108], ["Br", "18f", 0.0492, 0.3617, 0.0647]], "relaxed_in": "r²SCAN+rVV10", "starting_structure": "a calculated one from the Alexandria database"}, "ground_state": {"method": "r²SCAN+rVV10", "program": "dft", "energy_above_hull_meV_per_atom": 147, "band_gap_eV": 1.27, "band_gap_with_spin_orbit_eV": 1.11, "magnetic_order": "ferromagnetic", "kind_of_order_is_decided_in_this_method": false}, "notes_on_the_results": {"notes": ["At their nearest, the two edges' k-points lie 0.30 Å⁻¹ apart.", "Both edges belong to the majority spin.", "HSE06 with spin–orbit coupling isn't set up here for magnets. The change that the coupling makes in r²SCAN+rVV10 would leave a gap of 2.37 eV, but what it does to this partly filled shell there needn't hold in HSE06.", "The remaining notes are on the crystal's structure and ground state.", "The crystal's relaxation moved far from the starting structure.", "The magnetic order is undecided, since the lowest states are too close to rank with confidence."]}, "run_times": {"this_property": ["HSE06 single point with band energies, 2 runs (10 atoms, 25 k-points, bands at 6 k-points, spin-polarised): 2.9 to 4.9 min each on 16 vCPUs.", "PBEsol+U single point, 2 runs (10 atoms, 2×2×2 k-mesh, spin-polarised): 23 s to 1.8 min each on 4 vCPUs (Intel Xeon).", "PBEsol+U search for the lowest filling of the orbitals (10 atoms, 2×2×2 k-mesh, spin-polarised, light settings): 59 s on 4 vCPUs (Intel Xeon).", "Together these used 2.3 vCPU-hours."]}}